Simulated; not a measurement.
{"formula": "Ba8Bi5At", "space_group": "I-4", "property": "Bader charges", "method": {"name": "r²SCAN+rVV10, with Bader's analysis of the density", "program": "our DFT code", "known_error": "In our tests on over 100 crystals, our DFT code's and VASP's mean charges of an element differed by 0.01 e in the median, and by about 0.3 e at most, in perchlorates, where our DFT code's match a calculation with all the electrons."}, "notes": ["A Bader charge is not an oxidation state: in a salt it's usually smaller, and in an alloy it also counts how the atoms share the space.", "Our own script averages the atoms' charges, and gives any maximum of the density on a bond between two like atoms of a non-metal or metalloid to those atoms.", "The values leave out spin–orbit coupling.", "The remaining notes are on the crystal's structure and ground state.", "Nearly all the compounds of At from which the hull is built are copies of like elements' compounds, so a missing competing phase is likelier than usual.", "Spin–orbit coupling, left out unless a result names it, is strong in At. In our r²SCAN tests it raised four astatides' formation energies by 0.2 eV per At atom, lowered KAtF₄'s by as much, and narrowed the astatides' gaps by up to 0.9 eV.", "The ground state's two gaps alone don't show whether spin–orbit coupling has inverted the bands.", "Without spin–orbit coupling, the gap in r²SCAN+rVV10 of a compound of Pb, Bi or Po can be far wider than the real one, as it is in PbTe and Bi₂Te₃.", "With spin–orbit coupling a gap in r²SCAN+rVV10 is usually too narrow, unless the bands are inverted, so it needn't be nearer the real one than the gap without."], "values": {"mean_charges_e": {"Ba": 1.24, "Bi": -1.82, "At": -0.85}, "mean_basin_volumes_Å3": {"Ba": 31.6, "Bi": 58.8, "At": 55.5}}, "structure": {"cell": {"a": 10.651, "c": 10.618}, "sites": [["Ba", "8g", 0.0727, 0.315, 0.9353], ["Ba", "8g", 0.077, 0.1658, 0.3038], ["Bi", "2a", 0, 0, 0], ["Bi", "8g", 0.1309, 0.2481, 0.6202], ["At", "2c", 0, 0.5, 0.25]], "relaxed_in": "r²SCAN+rVV10", "starting_structure": "a guess, made by putting other elements into another crystal's structure, with its cell estimated from like compounds, by learned potentials and a fit to DFT's volumes"}, "ground_state": {"method": "r²SCAN+rVV10", "program": "our DFT code", "energy_above_hull_meV_per_atom": 0, "magnetic_order": "none"}, "run_times": {"this_property": ["Our DFT code, r²SCAN+rVV10 single point with Bader charges (14 atoms, 4×4×4 k-mesh): 1.8 min on 4 vCPUs (Intel Xeon)."]}}